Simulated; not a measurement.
{"formula": "Ta2Sb2S7", "space_group": "Imm2", "property": "self-trapping of a carrier as a small polaron", "of": {"carrier": "hole"}, "method": {"name": "r²SCAN+rVV10 supercell at one k-point, searched from several distortions in PBEsol, with the carrier's self-interaction avoided by taking its energy from an orbital of the distorted, neutral cell and its forces from a run with a twentieth of it", "program": "VASP 6.6.1, with our DFT code for the permittivities", "known_error": "In 34 cases in oxides and halides, of which only three were free holes, it agreed with measurement on whether a carrier traps itself."}, "notes": ["Only a few of the crystal's bonds and sites were distorted, so a trap elsewhere isn't ruled out.", "The values leave out spin–orbit coupling."], "caution": "The crystal's structure or ground state is in some doubt; see the notes after the results.", "values": {"trapping_energy_eV": 0.0}, "structure": {"cell": {"a": 3.467, "b": 13.276, "c": 12.176}, "sites": [["Ta", "2a", 0, 0, 0], ["Ta", "2b", 0, 0.5, 0.2583], ["Sb", "4d", 0, 0.2009, 0.5314], ["S", "2a", 0, 0, 0.6011], ["S", "4d", 0, 0.1147, 0.8477], ["S", "4d", 0, 0.3072, 0.1767], ["S", "4d", 0, 0.3909, 0.5844]], "relaxed_in": "r²SCAN+rVV10", "starting_structure": "a calculated one from the Alexandria database"}, "ground_state": {"method": "r²SCAN+rVV10", "program": "our DFT code", "energy_above_hull_meV_per_atom": 108, "magnetic_order": "none"}, "notes_on_the_results": {"notes": ["The supercell has 55 atoms, and its images lie 12.2 Å apart. In that cell, at one mean-value k-point, away from Γ, VASP relaxed four starting distortions with PBEsol, in which none bound the hole, and then the likeliest of them with r²SCAN+rVV10. In r²SCAN+rVV10, at that k-point, the undistorted cell's highest filled orbital is 56% on Ta, 32% on S and 12% on Sb, counting only what lies within spheres about the atoms.", "No self-trapped hole was found. From the likeliest starting structure it spread too far to count as localised in both functionals, even when the forces that it exerts on the atoms were artificially increased. So the trapping energy is given as 0. A large polaron, wider than the cell, isn't ruled out.", "A starting distortion around a single atom was calculated for Ta and S, and for no other element. A lower state may have been missed, since the starting structures covered not the site of Sb.", "The remaining notes are on the crystal's structure and ground state.", "In r²SCAN+rVV10, a gap as narrow as this crystal's is often half the real one, or less."]}, "run_times": {"this_property": ["Our DFT code, r²SCAN single point, 2 runs (11 atoms): 8 s (48 k-points) and 16 s (135 k-points) on 4 vCPUs (AMD EPYC).", "Our DFT code, r²SCAN single point with band energies (11 atoms, 81 k-points, bands at 102 k-points): 15 s on 16 vCPUs (AMD EPYC).", "Our DFT code, r²SCAN single point with band energies (11 atoms, 81 k-points, bands at 41 k-points): 24 s on 4 vCPUs (AMD EPYC).", "Our DFT code, r²SCAN DFPT Γ-point phonons, permittivity and Born charges with their ground state (11 atoms, 135 k-points, further k-points of its own for the field's response): 3.1 min on 16 vCPUs (Intel Xeon).", "Our DFT code, r²SCAN DFPT Γ-point phonons with their ground state (11 atoms, 640 k-points): 7.6 min on 16 vCPUs (Intel Xeon).", "pydefect, finite-size charge corrections: 2 s on 4 vCPUs (AMD EPYC)."]}}